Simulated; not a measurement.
{"formula": "TlNpSnCl6", "space_group": "P-31c", "property": "magnetic ordering temperature, exchange couplings and magnons", "method": {"name": "r²SCAN+U (U = 1 eV on Np) fit to collinear orders' energies, with a classical Monte Carlo", "program": "The DFT code and UppASD 6.0.2", "known_error": "Our tests had too few crystals with such spins to give its error."}, "notes": ["These values belong to the calculated collinear order, which may well not be the real one, and another order would have others.", "The couplings are from the energies of collinear orders, with the relaxed crystal held. 9 runs were made, in cells of up to 36 atoms. The k-meshes have 9 to 18 points.", "The Curie–Weiss temperature is much rougher than an ordering temperature, and can have the wrong sign where couplings compete.", "With the same couplings, quantum spins S would have mean-field and Curie–Weiss temperatures (S + 1)/S times as large as these classical ones.", "With a U the couplings and magnons may still be too strong. Classical spins order too low, which can hide that in the temperature.", "The remaining notes are on the crystal's structure and ground state.", "The ground state's moments on neptunium are the spins alone, without the orbital moments that spin–orbit coupling brings. The real moments on neptunium, and their order, may be quite different, or they may vanish.", "With spin–orbit coupling a gap in r²SCAN+U is usually too narrow, so it needn't be nearer the real one than the gap without.", "r²SCAN+U can choose the wrong magnetic order, or give one to a crystal that really has none."], "caution": "Some of these results are doubtful; see the notes after them.", "values": {"curie_temperature_K": null}, "structure": {"cell": {"a": 7.424, "c": 13.048}, "sites": [["Tl", "2b", 0, 0, 0], ["Np", "2c", "1/3", "2/3", 0.25], ["Sn", "2d", "2/3", "1/3", 0.25], ["Cl", "12i", 0.0077, 0.368, 0.1348]], "relaxed_in": "r²SCAN+U (U = 1 eV on Np)", "starting_structure": "a calculated one from the Alexandria database"}, "ground_state": {"method": "r²SCAN+U", "program": "dft", "energy_above_hull_meV_per_atom": 69, "magnetic_order": "ferromagnetic", "kind_of_order_is_decided_in_this_method": false}, "notes_on_the_results": {"notes": ["The fit is too poor for any of the figures below to be given as a value. Such a misfit comes from couplings of more than two spins, from orbitals that are filled differently in different orders, or from longer couplings than could be fitted.", "They are fitted to E = −Σ J e·e over pairs of unit vectors, so a positive J favours parallel spins. There are 2 couplings, out to 7.8 Å, which take in those of longer bonds. Of the couplings, 1 is too small to tell from none, and taken as none. The fit misses the energies by 0.01 meV per spin, where those energies span 0.07 meV per spin. The spins are Np 4.0 μB, by the orders' net moments. Spin–orbit coupling is left out, and the functional describes the f moments of Np badly, so what follows may be far from the truth.", "The chief couplings in meV, each with the first atom's number of such neighbours: Np–Np +0.01 (6 at 7.42 Å).", "All of one atom's couplings add up to: Np +0.08 meV.", "In the model this order is stable against every small turn, so no spiral, canting or other order lies lower.", "In a classical Monte Carlo (UppASD) it orders at 0.15 K, against 0.30 K in mean field. In one direction its order has next to no stiffness, since its layers or chains are hardly coupled or since couplings cancel, and a lone layer or chain of such spins never quite orders. So the Monte Carlo's figure is only an estimate: the temperature at which the order spreads across the finite sample that was simulated, or across one of its layers. Whether and where the real crystal orders would depend on its anisotropy and on quantum fluctuations, which are left out. The Curie–Weiss temperature is +0.30 K for these classical spins.", "Magnons, by UppASD's linear spin-wave theory without anisotropy: their band is 0.06 meV wide, and some spins twist almost freely, at least in one direction, so no stiffness is given for the long waves.", "The remaining notes are on the crystal's structure and ground state.", "The magnetic order is undecided, since the lowest states are too close to rank with confidence. The spins lie 7.4 Å or more apart and hardly couple, so they would be paramagnetic at all but the lowest temperatures."]}, "run_times": {"this_property": ["r²SCAN+U single point, 2 runs (18 atoms, 18 k-points, spin-polarised): 75 s to 1.7 min each on 4 vCPUs (Intel Xeon).", "r²SCAN+U single point, 7 runs (36 atoms, spin-polarised): from 65 s to 3.0 min (both of those: 9 k-points) on 16 vCPUs (Intel Xeon), summing to 15 min.", "UppASD, classical Heisenberg Monte Carlo temperature scan with the model's ground state and spin waves (2 spins and 6 couplings per cell, supercells of some thousands of spins): 20 s on 16 vCPUs (Intel Xeon).", "Together these used 4.4 vCPU-hours."]}}